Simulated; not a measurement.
{"formula": "TiW3B4", "space_group": "Pmm2", "property": "optical response and colour of a metal", "method": {"name": "r²SCAN", "program": "dft", "known_error": "In our tests on 21 metals, its reflectance near 633 nm missed the measured one by 4 percentage points in the median, but by 19 to 28 in copper, TiN and AuAl₂, and in an earlier test by 38 in VN."}, "notes": ["The spectrum is that of independent particles, without local fields or spin–orbit coupling. The free electrons' damping isn't calculated, but taken as 0.1 eV. The transitions between bands are smeared by 0.1 eV, and their lifetimes, which would smooth peaks and dips, are left out.", "A reflectance is a flat surface's at normal incidence, and the colour is that of its mirror reflection in daylight. They and ε are means over polarisations. The film is free-standing and has that mean ε, and the sunlight is AM1.5G. The sphere is far smaller than the wavelength, and a value for a range is a mean over photon energy.", "The lowest plasmon is taken as the first energy at which ε₁ rises through zero with an ε₂ under 2, or under 5 if that zero is sharp."], "values": {"unscreened_plasma_energy_of_free_electrons_eV": 5.4, "least_unscreened_plasma_energy_over_polarisations_eV": 4.8, "polarisation_of_plasmon_and_onset": "along c", "lowest_plasmon_eV": null, "interband_onset_eV": null, "reflectance_percent": {"450 nm": 50, "550 nm": 52, "633 nm": 53, "650 nm": 54}, "permittivity_at_633_nm": {"ε1": 0.12, "ε2": 18}, "interband_ε2": {"0.5 eV": 66, "0.75 eV": 44, "1 eV": 42, "1.25 eV": 31, "1.5 eV": 28, "2 eV": 18, "3 eV": 17, "5 eV": 13}, "colour_CIELAB": {"L*": 77, "a*": 0, "b*": 1, "C*": 1}, "sunlight_absorbed_by_an_opaque_piece_percent": 39, "daylight_through_a_10_nm_film_percent": 23, "width_of_hyperbolic_range_eV": 0.0, "absorption_of_a_small_sphere_in_water_um2_per_um3": {"400 to 700 nm": 14, "700 to 1350 nm": 4.6}, "mean_interband_ε2_from_800_to_2500_nm": 40}, "structure": {"cell": {"a": 3.082, "b": 3.18, "c": 8.397}, "sites": [["Ti", "1a", 0, 0, 0], ["W", "1b", 0, 0.5, 0.4974], ["W", "1c", 0.5, 0, 0.2889], ["W", "1d", 0.5, 0.5, 0.7898], ["B", "1a", 0, 0, 0.7084], ["B", "1b", 0, 0.5, 0.2022], ["B", "1c", 0.5, 0, 0.5832], ["B", "1d", 0.5, 0.5, 0.0817]], "relaxed_in": "r²SCAN", "starting_structure": "a calculated one, made by putting other elements into a structure from the Materials Project or the Crystallography Open Database and relaxing it with the learned potential PET-OMat"}, "ground_state": {"method": "r²SCAN", "program": "dft", "energy_above_hull_meV_per_atom": 10, "magnetic_order": "none"}, "notes_on_the_results": {"notes": ["The free electrons' plasma energy is 5.40 eV (5.4 along a, 4.8 along b and 5.9 along c). The plasmon is given for light polarised along c, where the crystal conducts best. That polarisation's ε₁ first rises through zero at 2.18 eV, but with an ε₂ of 16 that is too damped to count as a plasmon. That polarisation has no plasmon up to 24 eV.", "For light polarised along c, the ε₂ of the transitions between bands is already over 1 at 0.3 eV, the lowest energy that is looked at, so no onset is given.", "At 633 nm, by axis, ε is −2.1 + 18i along a, 6.2 + 18i along b and −3.7 + 18i along c. Depending on the polarisation, it reflects 55% along a, 48% along b and 57% along c, a contrast of 9 points.", "The absorption of a small sphere of it in water has no strong, clear peak between 0.5 and 5 eV, but rises to 34 μm² per μm³ by 5 eV. The sphere's plasmon needs ε₁ near −3.5 and a small ε₂.", "From 1.81 eV to 3.52 eV, ε₁ is negative for one polarisation and positive for another, and that is the widest of several such stretches. But to count as hyperbolic it has to be larger in size than ε₂ in both, and no such range is 0.05 eV wide. Within that stretch it comes nearest at 1.91 eV, where ε is −2.9 + 18i along a, 4.4 + 17i along b and −4.4 + 19i along c."]}, "run_times": {"this_property": ["r²SCAN single point with independent-particle optics (8 atoms, 704 k-points, 49 empty bands, k·p interpolation between the k-points): 22 min on 4 vCPUs (AMD EPYC)."]}}